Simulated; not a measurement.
{"formula": "ZrRh4In3", "space_group": "I4/mmm", "property": "orbital make-up of the electronic states", "method": {"name": "r²SCAN, with Löwdin's projections of the states", "program": "our DFT code", "known_error": "In our tests on 61 crystals, our DFT code and VASP agreed within 0.05 eV on a centre and 1 point on a share nine times in ten, but another choice of orbitals often changes a share by 10 to 60% of itself, and typically moves a centre by 0.1 eV, or by 0.3 for an early metal's d and 0.7 for a metal's p."}, "notes": ["Our DFT code projects the states on free atoms' orbitals, made orthogonal by Löwdin's method, and our own script averages over energy, so counts and shares are approximate.", "A shell's centre is the mean energy of the middle 80% of its filled states, over all its element's atoms, and its marks are the means around their 10% and 90% points. Its count includes its share of the bonds, so a formally empty shell has one too.", "Energies are from the Fermi level, and states are counted down to −12 eV, or −17 for Zr 4d, In 5s and In 5p. A shell may have gaps between its marks, so its centre is a mean and needn't be a level. Weight in a distant band can pull a mark far out, and the centre too.", "Densities of states are of both spins, and are converged to about 5%, except beside narrow peaks and in dips. Those at the Fermi level are averaged over about 0.1 eV, so beside a steep edge they take in its tail.", "The rest of the states lies in shells that aren't named, such as most elements' outer s, or in no orbital, as between the atoms. Most metals' empty p shells aren't projected on, so their neighbours' counts and shares take in part of that weight.", "These states are calculated without spin–orbit coupling, which would split In 5p."], "values": {"filled_shells": {"Zr 4d": {"electrons_per_atom": 2.8, "centre_eV": -3.09, "lower_mark_eV": -5.5, "upper_mark_eV": -0.9}, "Rh 4d": {"electrons_per_atom": 8.4, "centre_eV": -2.58, "lower_mark_eV": -4.3, "upper_mark_eV": -1.2}, "In 5s": {"electrons_per_atom": 1.0, "centre_eV": -6.82, "lower_mark_eV": -8.9, "upper_mark_eV": -3.2}, "In 5p": {"electrons_per_atom": 2.1, "centre_eV": -3.79, "lower_mark_eV": -7.2, "upper_mark_eV": -1.1}}, "states_at_the_fermi_level_per_eV_per_atom": 0.41, "mean_states_per_eV_per_atom_in_ranges_from_the_fermi_level": {"−1.5 to 0 eV": 0.57, "−0.3 to 0 eV": 0.36, "0 to 0.3 eV": 0.36, "0 to 1.5 eV": 0.45}, "shares_at_the_fermi_level_percent": {"Rh 4d": 53, "In 5p": 21, "Zr 4d": 16, "In 5s": 3, "the rest": 7}, "states_at_the_fermi_level_per_eV_per_atom_of_its_element": {"Zr 4d": 0.53, "Rh 4d": 0.43, "In 5s": 0.035, "In 5p": 0.23}}, "structure": {"cell": {"a": 4.383, "c": 13.894}, "sites": [["Zr", "2a", 0, 0, 0], ["Rh", "8g", 0, 0.5, 0.1247], ["In", "2b", 0, 0, 0.5], ["In", "4e", 0, 0, 0.2505]], "relaxed_in": "r²SCAN", "starting_structure": "a calculated one from the Alexandria database"}, "ground_state": {"method": "r²SCAN", "program": "our DFT code", "energy_above_hull_meV_per_atom": 0, "magnetic_order": "none"}, "notes_on_the_results": {"notes": ["Within 1.5 eV of the Fermi level the density of states, per eV and atom and averaged over about 0.1 eV, is highest (1.61) at the lower end of that range. Within 1.5 eV of the Fermi level it is lowest (0.19) at +0.45 eV."]}, "run_times": {"this_property": ["Our DFT code, r²SCAN single point with density of states (8 atoms, 9×9×9 k-mesh, 16×16×16 k-mesh for the density of states): 20 s on 16 vCPUs (AMD EPYC)."]}}